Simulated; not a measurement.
{"formula": "Pd3Pt2Cu3", "space_group": "Immm", "property": "orbital make-up of the electronic states", "method": {"name": "r²SCAN, with Löwdin's projections of the states", "program": "our DFT code", "known_error": "In our tests on 61 crystals, our DFT code and VASP agreed within 0.05 eV on a centre and 1 point on a share nine times in ten, but another choice of orbitals often changes a share by 10 to 60% of itself, and typically moves a centre by 0.1 eV, or by 0.3 for an early metal's d and 0.7 for a metal's p."}, "notes": ["Our DFT code projects the states on free atoms' orbitals, made orthogonal by Löwdin's method, and our own script averages over energy, so counts and shares are approximate.", "A shell's centre is the mean energy of the middle 80% of its filled states, over all its element's atoms, and its marks are the means around their 10% and 90% points. Its count includes its share of the bonds, so a formally empty shell has one too.", "Energies are from the Fermi level, and states are counted down to −12 eV. A shell may have gaps between its marks, so its centre is a mean and needn't be a level. Weight in a distant band can pull a mark far out, and the centre too.", "Densities of states are of both spins, and are converged to about 5%, except beside narrow peaks and in dips. Those at the Fermi level are averaged over about 0.1 eV, so beside a steep edge they take in its tail.", "The rest of the states lies in shells that aren't named, such as most elements' outer s, or in no orbital, as between the atoms. Most metals' empty p shells aren't projected on, so their neighbours' counts and shares take in part of that weight.", "These states are calculated without spin–orbit coupling, which would split Pt 5d."], "values": {"filled_shells": {"Pd 4d": {"electrons_per_atom": 9.4, "centre_eV": -2.66, "lower_mark_eV": -4.8, "upper_mark_eV": -0.6}, "Pt 5d": {"electrons_per_atom": 9.0, "centre_eV": -3.05, "lower_mark_eV": -5.5, "upper_mark_eV": -0.5}, "Cu 3d": {"electrons_per_atom": 9.8, "centre_eV": -2.11, "lower_mark_eV": -3.8, "upper_mark_eV": -0.8}}, "states_at_the_fermi_level_per_eV_per_atom": 0.7, "mean_states_per_eV_per_atom_in_ranges_from_the_fermi_level": {"−1.5 to 0 eV": 1.84, "−0.3 to 0 eV": 1.35, "0 to 0.3 eV": 0.51, "0 to 1.5 eV": 0.34}, "shares_at_the_fermi_level_percent": {"Pd 4d": 35, "Pt 5d": 34, "Cu 3d": 17, "the rest": 14}, "states_at_the_fermi_level_per_eV_per_atom_of_its_element": {"Pd 4d": 0.65, "Pt 5d": 0.96, "Cu 3d": 0.32}}, "structure": {"cell": {"a": 3.683, "b": 3.884, "c": 15.488}, "sites": [["Pd", "2a", 0, 0, 0], ["Pd", "4j", 0.5, 0, 0.3797], ["Pt", "4i", 0, 0, 0.2461], ["Cu", "2c", 0.5, 0.5, 0], ["Cu", "4j", 0.5, 0, 0.1224]], "relaxed_in": "r²SCAN", "starting_structure": "a calculated one from the Alexandria database"}, "ground_state": {"method": "r²SCAN", "program": "our DFT code", "energy_above_hull_meV_per_atom": 26, "magnetic_order": "none"}, "notes_on_the_results": {"notes": ["Within 1.5 eV of the Fermi level the density of states, per eV and atom and averaged over about 0.1 eV, is highest (2.19) at −1.10 eV. Within 1.5 eV of the Fermi level it is lowest (0.23) at +0.75 eV."]}, "run_times": {"this_property": ["Our DFT code, r²SCAN single point with density of states (8 atoms, 10×10×10 k-mesh, 18×18×18 k-mesh for the density of states): 42 s on 16 vCPUs (AMD EPYC)."]}}